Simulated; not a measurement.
{"series": "Al(CH3CH(CH2)CH3)3* + RuF5* → Al(CH3CH(CH2)CH3)3F* + RuF4* (CH3CH(CH2)CH3 is isobutyl, C4H9), on the clean faces of conductors", "what_changes": "the face", "about": "These values are gathered from the members' own records, and the series may have further members that aren't given here. A pair of members is compared in the methods that have both. The methods disagree on it if two put it in opposite orders, each by more than any stated margin, and it's otherwise too close to tell if one is within that margin. Signs are counted likewise. A percentage is null where the mean size is within the margin. Agreement between methods doesn't show that they're right.", "quantities": [{"quantity": "the reaction's energy, in eV", "methods_and_checks": ["Plane-wave PAW DFT. rev-vdW-DF2 made the structures and vibrations, from starts that learned potentials proposed, and r²SCAN+rVV10, optB88-vdW and RPBE are single points on those structures. optB88-vdW is close kin to rev-vdW-DF2, so their agreement shows little, and RPBE has no dispersion, so it binds large fragments too weakly. A star marks what is adsorbed. Each fragment is alone in its cell on a clean face, where a film that grows is crowded and rough. Energies are electronic, with no zero-point energy unless they say so. Against 9 binding energies of H, O and small molecules on Ru, Rh and Ir, derived from measurements, the mean absolute error was 0.33 eV (29% of the mean size) in rev-vdW-DF2, 0.49 (43%) in r²SCAN+rVV10, 0.33 (29%) in optB88-vdW and 0.29 (25%) in RPBE. In rev-vdW-DF2, all of them were too strong. RPBE's error is mostly that of NH₃ and two alkanes, which it binds too weakly or not at all. In rev-vdW-DF2, 7 differences between them of over 0.2 eV (0.61 on average) were 25% off, and 100% had the right sign. So rev-vdW-DF2 missed our pass mark (0.2 eV and 25%, with differences under 50% off and 85% right in sign). Trends between faces are barely tested. No measured case had a halogen, a precursor or a large ligand, or was on Mo or a compound. In all 26 whole reactions that were checked against tabulated enthalpies (of metal halides, carbonyls and RuO₄), all four methods put the way from the gaseous precursor to the film too far uphill, by a mean 1.6 to 1.9 eV a molecule (47% to 57% of the mean size). Their spread doesn't show this error, and how it's shared among the steps is unknown."], "members": [{"member": "RuAl(100)", "rev-vdW-DF2": -2.18, "r²SCAN+rVV10": -2.24, "optB88-vdW": -2.37, "RPBE": -2.36}, {"member": "RuAl(110)", "note": "RuF4* has a moment, but r²SCAN+rVV10 would make the whole slab a magnet. So that method ran without spin, and its energy includes rev-vdW-DF2's change with spin, of -0.00 eV.", "rev-vdW-DF2": -0.77, "r²SCAN+rVV10": -0.67, "optB88-vdW": -1.03, "RPBE": -0.9}]}, {"quantity": "the barrier, as the rise from the reactants to the highest of them, the top and the products, in eV"}]}